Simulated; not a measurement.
{"material": "amorphous SiO₂/largely crystalline HfO₂ with an oxide layer of 50% Dy and 50% Sn", "family": "dipole layers between amorphous silica and largely crystalline hafnia", "design": {"dopant": "Sn", "codopant": "Dy", "share": 50}, "added_cations_1e14_per_cm2": {"Dy": 3.63, "Sn": 3.63}, "method": "Learned potentials made this structure. NEP89 quenched the two films, and PET-MAD relaxed them, and then, with every mass set to 25 u, melted the middle of the stack at 5000 K, held it at 3200 K for 4.5 ps, cooled it to 1400 K in 9 ps and then to 100 K, and relaxed it. r²SCAN in our DFT code at 500 eV (PAW, Γ point, dipole correction) then relaxed it for up to 12 steps, towards 0.12 eV/Å. Atoms tagged 0 stayed where the potentials put them, and those tagged 2 moved as one body. The undoped stacks' and crystalline oxides' values were calculated beforehand in our DFT code, with the same PAW files. A threshold shift is the vacuum step of a blank, which is the same stack with a layer of HfO₂, less this stack's. The learned potential is poor for open 4f shells, so it melted Y in place of Dy, and only the DFT relaxation tells the two apart. There Dy is trivalent, with its 4f electrons held in the core, so their levels are left out of the gap.", "check_against_measurements": "This method missed its check: for six elements, differences between mean shifts were 0.32 V off, where 0.25 was allowed and predicting no change gives 0.44. That supports a large change's direction, and not its size. The other quantities are unchecked. Measured with Dy alone, in other stacks: about −0.25 V from a 1 nm cap, of which an unknown share reached the interface (Van Elshocht et al., Journal of Vacuum Science and Technology B 27, 209, 2009). No measured shift was compared for Sn.", "limits": "There is no silicon channel, gate metal or fixed charge, and the layer was put at the interface by hand. The potentials have no explicit long-range electrostatics. PET-MAD's energies favour large dipoles more than r²SCAN's do, so it probably exaggerates differences between layers. The slab's free faces can set its gap. The melt's height is fixed by an assumed volume for each oxide, which the added thickness mostly repeats.", "note": "This is one small glass. Its step scatters from glass to glass by 0.6 to 1.2 V, depending on the layer, so only the mean of many is a prediction. A state's shares are as our DFT code divides it among the atoms, and another division would give other shares.", "caution": "Some of these results are doubtful; see the notes after them.", "zero_of_the_shifts": "The blank only adds HfO₂ to HfO₂, which should shift nothing, yet its vacuum step lies 0.26 ± 0.05 V from that of the stack with no layer, for an unknown cause. So the zero of these shifts is unsure by about that much, and those from the blank were mostly more negative than the measured ones. This layer's mean shift is negative from the blank and positive from the stack with no layer, so the calculation doesn't show which way it moves a threshold.", "threshold_shift_of_all_cells_V": {"mean": -0.231, "standard_error": 0.069, "cells": 121, "mean_from_the_stack_with_no_layer": 0.03}, "r2SCAN": {"vacuum_step_hafnia_less_silica_eV": -2.324, "slab_gap_eV": 3.142, "highest_filled_state_shares": {"O": 0.95, "Si": 0.02, "Hf": 0.0, "Dy": 0.02, "Sn": 0.01}, "lowest_empty_state_shares": {"O": 0.6, "Si": 0.01, "Hf": 0.12, "Dy": 0.02, "Sn": 0.24}, "threshold_shift_V": 0.8, "largest_force_left_eV_per_angstrom": 0.115, "dopants": {"Dy": {"effective_coordination_number": 5.46, "oxygen_bond_angstrom": 2.239, "share_of_its_oxygens_on_Si": 0.23, "share_of_its_oxygens_on_Hf": 0.82}, "Sn": {"effective_coordination_number": 4.75, "oxygen_bond_angstrom": 2.017, "share_of_its_oxygens_on_Si": 0.22, "share_of_its_oxygens_on_Hf": 0.67}}, "Si_O_Si_bridges": 43, "oxygens_on_one_Si": 10, "O_O_bonds": 0}, "structure_from_the_learned_potentials": {"cell_angstrom": [10.5, 10.5, 29.0], "elements": "O Si Si O O O Si O O O O Si O Si Si O Si Si O O O Si Si O O O O O O O O O Si O O O Si Si O O O Si O O O O Si O Si O Si O O O O Si O O Si Si O O Si Si O O Si O Si O O O Hf O O Hf O O Hf O O O Hf Hf Hf O O Hf O O Hf O O Hf O O O Hf O O O O O O Hf Hf O O O O O O O O O O O Hf Hf O O O O O O Hf Hf O O Hf O O Hf Hf Hf O O O O Hf O Hf Hf Hf O O Dy O O Dy Dy O Sn Sn O O Sn Dy O O O O O O Sn O", "tags": "1101111001111010111110111011011110010100000000110000011001111100100100001221221122211221221112221111111221112112122212211121221222112222211112211111111111111111111111", "positions_angstrom": [[1.359, 2.382, 9.4], [1.804, 8.137, 9.275], [0.545, 3.571, 8.708], [1.185, 1.666, 12.05], [10.425, 4.494, 9.919], [7.212, 2.322, 12.105], [3.702, 4.298, 12.241], [4.433, 6.752, 5.121], [5.133, 9.379, 5.617], [8.68, 1.032, 10.508], [4.849, 5.485, 9.336], [9.378, 5.406, 10.787], [8.927, 0.586, 13.216], [8.955, 9.348, 6.757], [5.494, 9.834, 13.046], [5.259, 4.156, 5.177], [10.214, 8.089, 11.335], [9.14, 4.828, 13.723], [0.597, 7.556, 10.111], [5.917, 1.612, 9.969], [8.901, 4.522, 12.09], [8.358, 6.497, 8.011], [3.576, 10.152, 10.823], [5.035, 3.537, 11.75], [2.559, 3.78, 11.219], [4.256, 7.725, 7.558], [8.648, 6.27, 9.581], [9.604, 6.695, 11.763], [6.817, 6.023, 7.935], [3.21, 3.992, 13.796], [9.56, 6.327, 14.303], [5.624, 8.334, 13.758], [5.898, 0.144, 9.294], [9.848, 2.943, 7.733], [9.446, 10.3, 7.971], [4.826, 9.667, 9.958], [4.066, 5.213, 5.555], [2.06, 2.265, 10.87], [5.896, 3.523, 7.587], [5.955, 1.586, 5.662], [10.474, 4.151, 5.444], [6.244, 3.152, 6.041], [1.408, 8.662, 7.794], [2.59, 8.597, 5.554], [10.284, 9.016, 5.832], [8.441, 7.936, 7.331], [6.26, 2.884, 10.938], [7.27, 9.82, 9.21], [6.064, 0.06, 6.275], [7.864, 3.404, 5.855], [1.165, 8.214, 6.261], [2.559, 4.74, 5.107], [1.379, 4.453, 7.61], [2.322, 9.334, 10.228], [0.308, 8.658, 12.747], [1.242, 4.994, 6.059], [0.971, 6.608, 6.09], [2.642, 6.76, 9.233], [7.939, 0.875, 12.016], [8.786, 10.256, 9.507], [3.3, 1.229, 10.655], [6.88, 4.021, 9.923], [9.262, 3.897, 6.519], [3.867, 6.323, 8.348], [1.868, 6.088, 14.897], [5.434, 0.229, 7.775], [4.122, 8.143, 5.96], [9.35, 9.197, 10.583], [6.134, 4.733, 8.648], [9.126, 5.378, 7.161], [7.634, 10.082, 6.118], [3.843, 5.244, 7.154], [0.296, 2.387, 18.432], [5.598, 7.72, 22.076], [5.597, 10.443, 21.883], [3.876, 7.547, 18.45], [9.097, 7.719, 22.075], [7.349, 5.233, 23.837], [9.134, 10.336, 19.818], [0.536, 3.741, 19.854], [9.1, 10.443, 21.883], [0.347, 2.793, 23.887], [9.098, 3.94, 23.464], [7.42, 2.375, 18.49], [2.19, 10.306, 16.301], [3.847, 5.234, 23.838], [9.096, 2.469, 22.075], [6.698, 4.569, 16.103], [3.847, 8.042, 23.89], [7.347, 2.792, 23.893], [7.213, 7.395, 18.498], [5.481, 6.213, 18.325], [0.498, 6.402, 20.185], [9.099, 9.19, 23.466], [0.348, 8.042, 23.889], [0.348, 10.484, 23.84], [4.158, 7.521, 16.05], [2.1, 5.045, 19.768], [9.128, 6.769, 18.311], [3.744, 3.832, 19.766], [7.221, 6.334, 20.197], [5.574, 8.717, 18.105], [7.712, 4.579, 14.473], [0.346, 5.234, 23.838], [2.098, 3.94, 23.464], [3.765, 6.107, 14.409], [3.788, 6.36, 20.215], [3.881, 9.0, 19.95], [7.347, 10.482, 23.84], [5.811, 0.982, 18.16], [7.279, 3.729, 19.982], [9.099, 5.193, 21.88], [5.415, 0.538, 14.112], [2.098, 10.442, 21.883], [5.598, 5.194, 21.882], [5.598, 2.469, 22.077], [7.058, 9.72, 16.107], [5.598, 3.94, 23.464], [7.347, 6.605, 22.364], [7.036, 2.448, 16.27], [10.251, 3.786, 14.254], [9.122, 1.038, 18.248], [2.098, 2.468, 22.075], [1.175, 1.303, 15.441], [3.848, 2.793, 23.89], [3.847, 1.353, 22.366], [5.632, 10.156, 19.697], [7.348, 8.041, 23.892], [2.097, 5.193, 21.881], [2.098, 9.189, 23.465], [1.845, 0.925, 18.16], [3.845, 1.01, 20.083], [0.347, 6.604, 22.363], [5.598, 9.19, 23.466], [0.346, 1.354, 22.365], [2.097, 7.72, 22.073], [3.848, 10.484, 23.841], [3.922, 0.814, 16.376], [2.121, 6.331, 18.146], [2.148, 10.181, 19.745], [0.37, 1.091, 20.234], [7.347, 1.354, 22.366], [3.847, 6.605, 22.364], [5.551, 4.831, 19.773], [3.949, 5.904, 12.441], [4.01, 9.786, 12.339], [3.796, 2.3, 18.212], [7.146, 6.677, 16.454], [4.985, 4.946, 15.415], [9.148, 5.005, 19.71], [1.556, 3.55, 15.172], [0.262, 9.116, 19.513], [0.485, 7.556, 18.255], [5.938, 0.839, 15.968], [9.086, 3.55, 17.987], [5.756, 3.668, 17.993], [0.543, 7.589, 14.61], [0.479, 0.368, 13.489], [0.188, 8.358, 16.452], [2.364, 8.953, 17.956], [6.737, 10.201, 12.042], [1.818, 3.422, 17.468], [1.826, 9.243, 14.665], [7.34, 1.054, 20.222], [6.013, 8.132, 15.698], [7.545, 9.074, 19.615]]}, "structure_after_r2SCAN": {"cell_angstrom": [10.5, 10.5, 29.0], "elements": "O Si Si O O O Si O O O O Si O Si Si O Si Si O O O Si Si O O O O O O O O O Si O O O Si Si O O O Si O O O O Si O Si O Si O O O O Si O O Si Si O O Si Si O O Si O Si O O O Hf O O Hf O O Hf O O O Hf Hf Hf O O Hf O O Hf O O Hf O O O Hf O O O O O O Hf Hf O O O O O O O O O O O Hf Hf O O O O O O Hf Hf O O Hf O O Hf Hf Hf O O O O Hf O Hf Hf Hf O O Dy O O Dy Dy O Sn Sn O O Sn Dy O O O O O O Sn O", "tags": "1101111001111010111110111011011110010100000000110000011001111100100100001221221122211221221112221111111221112112122212211121221222112222211112211111111111111111111111", "positions_angstrom": [[1.336, 2.36, 9.395], [1.824, 8.152, 9.263], [0.545, 3.571, 8.708], [1.255, 1.758, 12.088], [10.447, 4.498, 9.913], [7.27, 2.34, 12.062], [3.744, 4.32, 12.138], [4.433, 6.752, 5.121], [5.133, 9.379, 5.617], [8.762, 1.056, 10.456], [4.849, 5.481, 9.339], [9.388, 5.4, 10.754], [8.968, 0.6, 13.164], [8.955, 9.348, 6.757], [5.598, 9.862, 12.914], [5.259, 4.156, 5.177], [10.204, 8.082, 11.291], [9.122, 4.806, 13.651], [0.565, 7.615, 10.036], [5.939, 1.622, 9.951], [8.855, 4.522, 12.028], [8.358, 6.497, 8.011], [3.598, 10.166, 10.8], [5.083, 3.547, 11.717], [2.62, 3.812, 11.096], [4.256, 7.725, 7.558], [8.65, 6.289, 9.586], [9.726, 6.645, 11.747], [6.817, 6.023, 7.935], [3.226, 3.977, 13.672], [9.553, 6.295, 14.258], [5.786, 8.355, 13.574], [5.913, 0.153, 9.282], [9.848, 2.943, 7.733], [9.446, 10.3, 7.971], [4.844, 9.669, 9.945], [4.066, 5.213, 5.555], [2.088, 2.289, 10.837], [5.896, 3.523, 7.587], [5.955, 1.586, 5.662], [10.474, 4.151, 5.444], [6.244, 3.152, 6.041], [1.408, 8.662, 7.794], [2.59, 8.597, 5.554], [10.284, 9.016, 5.832], [8.441, 7.936, 7.331], [6.305, 2.894, 10.904], [7.282, 9.835, 9.189], [6.064, 0.06, 6.275], [7.864, 3.404, 5.855], [1.165, 8.214, 6.261], [2.559, 4.74, 5.107], [1.379, 4.453, 7.61], [2.337, 9.334, 10.246], [0.296, 8.654, 12.707], [1.242, 4.994, 6.059], [0.971, 6.608, 6.09], [2.655, 6.773, 9.252], [8.005, 0.905, 11.948], [8.795, 10.252, 9.491], [3.308, 1.236, 10.62], [6.924, 4.032, 9.899], [9.262, 3.897, 6.519], [3.867, 6.323, 8.348], [1.872, 6.044, 14.812], [5.434, 0.229, 7.775], [4.122, 8.143, 5.96], [9.283, 9.182, 10.604], [6.134, 4.733, 8.648], [9.126, 5.378, 7.161], [7.634, 10.082, 6.118], [3.843, 5.244, 7.154], [0.462, 2.328, 18.252], [5.76, 7.674, 21.866], [5.759, 10.398, 21.672], [4.03, 7.492, 18.238], [9.26, 7.674, 21.864], [7.512, 5.188, 23.627], [9.293, 10.282, 19.613], [0.701, 3.696, 19.667], [9.262, 10.397, 21.673], [0.509, 2.747, 23.677], [9.26, 3.895, 23.254], [7.601, 2.323, 18.292], [2.341, 10.259, 16.129], [4.009, 5.188, 23.628], [9.258, 2.423, 21.864], [6.682, 4.552, 15.992], [4.009, 7.996, 23.679], [7.509, 2.746, 23.683], [7.37, 7.349, 18.287], [5.641, 6.131, 18.091], [0.661, 6.36, 19.976], [9.261, 9.144, 23.256], [0.51, 7.996, 23.679], [0.51, 10.439, 23.63], [4.294, 7.52, 15.876], [2.261, 4.978, 19.557], [9.272, 6.696, 18.118], [3.893, 3.778, 19.578], [7.363, 6.294, 19.988], [5.721, 8.662, 17.923], [7.677, 4.567, 14.361], [0.509, 5.189, 23.628], [2.26, 3.894, 23.254], [3.769, 6.075, 14.343], [3.955, 6.309, 20.0], [4.031, 8.948, 19.747], [7.51, 10.437, 23.63], [5.987, 0.912, 17.967], [7.435, 3.69, 19.773], [9.261, 5.148, 21.67], [5.595, 0.567, 13.98], [2.26, 10.397, 21.673], [5.76, 5.148, 21.671], [5.76, 2.423, 21.867], [7.233, 9.658, 15.938], [5.76, 3.895, 23.254], [7.509, 6.559, 22.154], [7.198, 2.418, 16.126], [10.228, 3.761, 14.175], [9.291, 0.968, 18.038], [2.26, 2.422, 21.865], [1.271, 1.246, 15.329], [4.01, 2.747, 23.68], [4.009, 1.308, 22.156], [5.792, 10.1, 19.495], [7.51, 7.996, 23.681], [2.259, 5.148, 21.671], [2.26, 9.144, 23.255], [2.015, 0.864, 17.985], [4.013, 0.96, 19.874], [0.509, 6.558, 22.153], [5.761, 9.144, 23.256], [0.508, 1.308, 22.154], [2.259, 7.674, 21.863], [4.01, 10.438, 23.631], [4.088, 0.716, 16.211], [2.275, 6.268, 17.936], [2.312, 10.123, 19.552], [0.522, 1.046, 20.034], [7.509, 1.308, 22.156], [4.009, 6.559, 22.153], [5.699, 4.783, 19.578], [3.972, 5.924, 12.38], [4.068, 9.84, 12.318], [3.946, 2.249, 18.007], [7.256, 6.637, 16.248], [4.935, 4.868, 15.368], [9.303, 4.95, 19.507], [1.581, 3.49, 15.001], [0.416, 9.061, 19.333], [0.632, 7.492, 18.081], [6.126, 0.793, 15.824], [9.268, 3.484, 17.822], [5.876, 3.585, 17.836], [0.551, 7.543, 14.502], [0.518, 0.336, 13.407], [0.205, 8.307, 16.326], [2.49, 8.879, 17.768], [6.813, 10.233, 11.895], [1.974, 3.365, 17.295], [1.919, 9.147, 14.56], [7.51, 1.009, 20.02], [6.161, 8.102, 15.486], [7.713, 9.028, 19.394]]}, "notes_on_the_results": {"known_limit": "Where our DFT code holds a lanthanide's 4f shell in the core, it uses pslibrary's PAW files with an added f projector. That projector was set by agreement with VASP, so a repeat in VASP isn't wholly independent. "}, "run_times": ["melt and quench of 2 cells with the learned potential PET-MAD, 64 runs (166 atoms): 2,540 to 7,335 s each on 4 vCPUs (AMD EPYC, Intel Xeon).", "r²SCAN relaxation in our DFT code, 127 runs (166 atoms): 110 to 2,167 s each on 16 vCPUs (AMD EPYC, Intel Xeon).", "HSE06 single point in our DFT code, 3 runs (166 atoms): 571 to 743 s each on 16 vCPUs (AMD EPYC)."]}